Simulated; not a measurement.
{"formula": "ZnS", "space_group": "P6_3mc", "property": "relaxed structure and formation energy", "method": {"name": "r²SCAN", "program": "dft", "known_error": "On compounds other than oxides and halides in our tests, it missed measured formation enthalpies by 0.06 eV per atom and volumes by 1.6% on average. Its competing phases and elements may have used one too. Put on one zero, their energies agreed within 0.13 meV per atom in nine of ten, but about one magnetic run in fifty ended in another state."}, "notes": ["A learned potential took the relaxation's first steps, and DFT finished it. No distortion of lower symmetry was looked for, except any that an order of spins or orbitals brings, so the crystal may be unstable against one.", "The hull is built from a list of measured and predicted phases of these elements, in the same method. Most of those were relaxed by a learned potential and then loosely by DFT, which in a few left the potential's cell as it was.", "A label such as Zn1 counts that element's sites, in the structure's order.", "The formation energy is relative to hcp Zn and orthorhombic S₈.", "The gap in r²SCAN is typically 20 to 30% too narrow, by our tests."], "structure": {"cell": {"a": 3.811, "c": 31.137}, "sites": [["Zn", "2a", 0, 0, 0], ["Zn", "2a", 0, 0, 0.2002], ["Zn", "2b", "1/3", "2/3", 0.1001], ["Zn", "2b", "1/3", "2/3", 0.4001], ["Zn", "2b", "1/3", "2/3", 0.8001], ["S", "2a", 0, 0, 0.0749], ["S", "2a", 0, 0, 0.2751], ["S", "2b", "1/3", "2/3", 0.1752], ["S", "2b", "1/3", "2/3", 0.475], ["S", "2b", "1/3", "2/3", 0.8751]], "relaxed_in": "r²SCAN", "before_relaxation": {"source": "a measured one from the Crystallography Open Database", "space_group": "P6_3mc", "cell": {"a": 3.824, "c": 31.2}, "sites": [["Zn", "2a", 0, 0, 0], ["Zn", "2a", 0, 0, 0.2], ["Zn", "2b", "1/3", "2/3", 0.1], ["Zn", "2b", "1/3", "2/3", 0.4], ["Zn", "2b", "1/3", "2/3", 0.8], ["S", "2a", 0, 0, 0.075], ["S", "2a", 0, 0, 0.275], ["S", "2b", "1/3", "2/3", 0.175], ["S", "2b", "1/3", "2/3", 0.475], ["S", "2b", "1/3", "2/3", 0.875]]}}, "values": {"formation_energy_eV_per_atom": -0.981, "energy_above_hull_meV_per_atom": 0, "cohesive_energy_eV_per_atom": 3.19, "band_gap_eV": 2.72, "gap_is_direct": true, "least_direct_gap_eV": 2.72, "density_g_per_cm3": 4.13, "volume_Å3_per_atom": 19.58, "magnetic_order": "none", "dimensions_of_bonding": 3, "is_polar": true, "nearest_neighbours_Å": {"Zn–S": 2.33}, "neighbours": {"Zn1, Zn2, Zn3, Zn4 and Zn5": "4 S at 2.33 to 2.34 Å [ZnS₄ tetrahedron]", "S1, S2, S3, S4 and S5": "4 Zn at 2.33 to 2.34 Å"}, "shortest_distances_of_other_pairs_Å": {"Zn–Zn": 3.81}, "lowest_mixture_of_other_formulas": [{"formula": "ZnS2", "space_group": "Pa-3", "share_of_atoms": 0.75, "formation_energy_eV_per_atom": -0.51, "structure_is_from": "the Materials Project"}, {"formula": "Zn", "share_of_atoms": 0.25}], "energy_above_that_mixture_meV_per_atom": -599}, "measured": ["Measured at an unlisted temperature: a = 3.824 Å and c = 31.200 Å (Evans and McKnight, American Mineralogist 44, 1210, 1959; COD 9000085). The relaxed volume is 0.9% smaller. In the measured cell, the relaxed fractional coordinates put every atom within 0.01 Å of its measured place.", "Measured on ZnS (phase not stated): band gap 3.6 eV (300 K).", "Measured on ZnS (cubic, F-43m): band gap 3.8 eV (single crystal).", "Measured on ZnS (zincblende, F-43m): band gap 3.8 eV (direct).", "Measured on ZnS (β, F-43m): band gap 3.6 eV (0 K).", "Measured on ZnS (β, zincblende, F-43m): band gap 3.84 eV.", "Measured on ZnS (phase not stated): cohesive energy 3.18 eV per atom (bulk 3D crystal).", "Measured on ZnS (phase not stated): cohesive energy 145.8 kcal/mol.", "Measured on ZnS (phase not stated): cohesive energy 143.4 kcal/mol.", "Measured on ZnS (phase not stated): density 4.08 g/cm³ (CVD).", "Measured on ZnS (phase not stated): density 4.04 g/cm³.", "Measured on ZnS (wurtzite, P63mc): density 4.102 g/cm³.", "Measured on ZnS (sphalerite, F-43m): formation enthalpy -205.98 kJ/mol (298.15 K).", "Measured on ZnS (phase not stated): formation enthalpy -205.98 kJ/mol, or -1.0674 eV/atom (298.15 K).", "Measured on ZnS (zincblende, F-43m): formation enthalpy -206 kJ/mol (298.15 K).", "Measured: volume 19.76 Å³/atom (10-layer polytype, diffraction)."], "notes_on_the_results": {"notes": ["Through its 4 S, each Zn shares corners with 12 Zn (Zn–S–Zn 109 to 110°).", "Another structure of this formula, a measured one (COD 9000107) in space group F-43m, lies 1 meV per atom below the crystal, which counts as a tie, and has nearly the same volume.", "The relaxed crystal is itself among the listed phases, one from the Materials Project, and the Materials Project or the COD lists a sample in its space group.", "No moments survive from a start with parallel spins.", "The band gap is direct, at Γ."]}, "run_times": {"relaxation_and_ground_state": ["r²SCAN single point, 2 runs (20 atoms): 13 s (36 k-points, spin-polarised) and 49 s (200 k-points) on 4 vCPUs.", "r²SCAN relaxation (20 atoms, 36 k-points, 3 steps): 12 s on 4 vCPUs (AMD EPYC 9R14).", "r²SCAN single point with band energies, 2 runs (20 atoms, 36 k-points): 7 s (bands at 3 k-points) and 25 s (bands at 42 k-points) on 4 vCPUs.", "Together these used 7.1 vCPU-minutes."]}}